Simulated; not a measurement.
{"formula": "C4H4O6Pb", "space_group": "P2_12_12_1", "property": "electric field gradients and quadrupole couplings", "method": {"name": "r²SCAN+rVV10", "program": "dft", "known_error": "In our tests on 74 crystals, 83 quadrupole couplings of various elements lay typically 10% from the measured ones, and within 25% four times in five, though small ones can be far off."}, "notes": ["The gradients are for atoms at rest. Vzz is the tensor's principal value of largest size. A coupling is the size of eQVzz/h, for the isotope's tabulated quadrupole moment Q (Stone, IAEA, INDC(NDS)-0833, 2021). A site's number counts its element's sites in the structure's order.", "Spin–orbit coupling is left out, which can move the gradients at and beside Pb. In our tests it moved some heavy elements' by next to nothing, and Bi's in Bi₂Se₃ by over half.", "We haven't compared a gradient at Pb with measurement, so the known error doesn't cover it.", "Our tests had no ²H. Where water or a CH₃, NH₃ or NH₄ group turns, a measured coupling is an average, and can be far smaller.", "The remaining notes are on the crystal's structure and ground state.", "The gap in r²SCAN+rVV10 is typically 20 to 30% too narrow, by our tests.", "With spin–orbit coupling a gap in r²SCAN+rVV10 is usually too narrow, so it needn't be nearer the real one than the gap without."], "caution": "Some of these results are doubtful; see the notes after them.", "structure": {"cell": {"a": 8.028, "b": 8.181, "c": 8.707}, "sites": [["Pb", "4a", 0.0929, 0.202, 0.2542], ["H", "4a", 0.0306, 0.6012, 0.7171], ["H", "4a", 0.0112, 0.8422, 0.8416], ["H", "4a", 0.1216, 0.8701, 0.464], ["H", "4a", 0.1261, 0.6145, 0.9765], ["C", "4a", 0.0388, 0.0279, 0.6992], ["C", "4a", 0.0707, 0.4975, 0.9428], ["C", "4a", 0.1856, 0.1294, 0.6383], ["C", "4a", 0.2193, 0.3858, 0.9151], ["O", "4a", 0.0277, 0.9439, 0.4318], ["O", "4a", 0.0976, 0.8832, 0.7679], ["O", "4a", 0.1476, 0.2628, 0.5745], ["O", "4a", 0.1695, 0.9266, 0.1472], ["O", "4a", 0.1704, 0.561, 0.3262], ["O", "4a", 0.2236, 0.2507, 0.9859]], "relaxed_in": "r²SCAN+rVV10", "starting_structure": "a measured one from the Crystallography Open Database"}, "values": {"sites": {"Pb": {"Vzz_1e21_V_per_m2": 7.43, "asymmetry": 0.78}, "H1": {"Vzz_1e21_V_per_m2": 2.59, "asymmetry": 0.08, "isotope": "2H", "quadrupole_coupling_size_MHz": 0.179, "highest_NQR_line_MHz": 0.138}, "H2": {"Vzz_1e21_V_per_m2": 2.53, "asymmetry": 0.21, "isotope": "2H", "quadrupole_coupling_size_MHz": 0.175, "highest_NQR_line_MHz": 0.14}, "H3": {"Vzz_1e21_V_per_m2": 2.46, "asymmetry": 0.16, "isotope": "2H", "quadrupole_coupling_size_MHz": 0.17, "highest_NQR_line_MHz": 0.135}, "H4": {"Vzz_1e21_V_per_m2": 2.47, "asymmetry": 0.11, "isotope": "2H", "quadrupole_coupling_size_MHz": 0.171, "highest_NQR_line_MHz": 0.133}, "C1": {"Vzz_1e21_V_per_m2": 3.24, "asymmetry": 0.43}, "C2": {"Vzz_1e21_V_per_m2": 3.69, "asymmetry": 0.41}, "C3": {"Vzz_1e21_V_per_m2": 3.87, "asymmetry": 0.27}, "C4": {"Vzz_1e21_V_per_m2": 3.95, "asymmetry": 0.42}, "O1": {"Vzz_1e21_V_per_m2": 14.9, "asymmetry": 0.8, "Vzz_axis": "at 48° to the line to its nearest atom, an H", "isotope": "17O", "quadrupole_coupling_size_MHz": 9.2, "highest_NQR_line_MHz": 2.51}, "O2": {"Vzz_1e21_V_per_m2": -15.7, "asymmetry": 0.95, "Vzz_axis": "at 89° to the line to its nearest atom, an H", "isotope": "17O", "quadrupole_coupling_size_MHz": 9.73, "highest_NQR_line_MHz": 2.59}, "O3": {"Vzz_1e21_V_per_m2": -12.3, "asymmetry": 0.59, "Vzz_axis": "at 88° to its shortest bond (to C)", "isotope": "17O", "quadrupole_coupling_size_MHz": 7.6, "highest_NQR_line_MHz": 2.15}, "O4": {"Vzz_1e21_V_per_m2": -11.5, "asymmetry": 0.57, "Vzz_axis": "at 88° to its shortest bond (to C)", "isotope": "17O", "quadrupole_coupling_size_MHz": 7.13, "highest_NQR_line_MHz": 2.03}, "O5": {"Vzz_1e21_V_per_m2": -10.6, "asymmetry": 0.78, "Vzz_axis": "at 87° to its shortest bond (to C)", "isotope": "17O", "quadrupole_coupling_size_MHz": 6.54, "highest_NQR_line_MHz": 1.8}, "O6": {"Vzz_1e21_V_per_m2": -11.0, "asymmetry": 0.75, "Vzz_axis": "at 89° to its shortest bond (to C)", "isotope": "17O", "quadrupole_coupling_size_MHz": 6.79, "highest_NQR_line_MHz": 1.87}}}, "ground_state": {"method": "r²SCAN+rVV10", "program": "dft", "energy_above_hull_meV_per_atom": 133, "magnetic_order": "none"}, "notes_on_the_results": {"notes": ["By Löwdin's projections, O1's p orbital along the axis of Vzz holds 1.34 electrons, and the two across it 1.76 each on average; O2's p orbital along the axis of Vzz holds 1.91 electrons, and the two across it 1.50 each on average; O3's p orbital along the axis of Vzz holds 1.81 electrons, and the two across it 1.51 each on average. These counts move charge from anions to cations, so they compare only between sites with like neighbours, and to about 0.03 electron. In our tests such counts followed large changes of a gradient, but not always those of about 10%.", "Where the asymmetry is near 1, Vzz's sign and axis say little.", "The remaining notes are on the crystal's structure and ground state.", "The ground state's band edges weren't searched for again with spin–orbit coupling, so its gap with that may be too wide."]}, "run_times": {"this_property": ["r²SCAN+rVV10 single point with electric field gradients (60 atoms, 96 k-points): 28 s on 16 vCPUs (AMD EPYC).", "r²SCAN+rVV10 single point (60 atoms, 96 k-points): 47 s on 16 vCPUs (AMD EPYC).", "Together these used 20 vCPU-minutes."]}}